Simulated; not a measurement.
{"formula": "FeIr3", "space_group": "Pm-3m", "property": "dilute substitutional solute", "of": {"solute": "P"}, "method": {"name": "r²SCAN supercell, relaxed in a fixed cell and corrected for its strain", "program": "dft", "known_error": "In pure non-magnetic metals, plain r²SCAN missed 22 measured heats of solution by 0.13 eV on average and up to 0.5, 32 changes of volume by 0.6 Å³ and up to 3.8, with transition metals' the worst, and 18 bindings with a vacancy by 0.07 eV and up to 0.2, and all three heats at saturation were 0.3 to 0.7 eV too high; no compound was checked; no magnet was checked in this functional."}, "notes": ["One atom of P took the place of one of Ir or Fe in an antiferromagnetic supercell of 64 atoms that repeats every 10.7 Å, and the atoms were relaxed in the fixed cell. Each of three unlike sites was calculated.", "The values leave out spin–orbit coupling.", "The remaining notes are on the crystal's structure and ground state.", "A real form can lie above another if it is made at high pressure or temperature. DFT can also misrank two forms, as r²SCAN puts rutile above anatase, and hcp Co above bcc.", "r²SCAN puts the magnetic metals Cr, Fe and Co too low in energy beside many of their compounds, so one that has been made can seem unstable, most of all where that element is among its competing phases.", "r²SCAN can give a metal moments that are too large, or that the real one lacks, and can choose the wrong order."], "caution": "Some of these results are doubtful; see the notes after them.", "structure": {"cell": {"a": 3.806}, "sites": [["Fe", "1a", 0, 0, 0], ["Ir", "3c", 0, 0.5, 0.5]], "relaxed_in": "r²SCAN", "starting_structure": "a calculated one from the Materials Project"}, "values": {"replaces": "Ir", "heat_of_solution_from_its_element_eV": 0.21, "chemical_potential_of_the_replaced_atom_for_that_heat_from_its_element_eV": -0.03, "heat_of_solution_at_saturation_eV": 1.58, "change_of_volume_Å3_per_solute_atom": -0.8}, "ground_state": {"method": "r²SCAN", "program": "dft", "energy_above_hull_meV_per_atom": 31, "magnetic_order": "antiferromagnetic"}, "notes_on_the_results": {"notes": ["Its heat of solution on Ir is 0.21 eV, counted from black P (space group Cmce; measured enthalpies usually start from red P or else from white P, which lies higher). By these energies the host lies above a mixture of other phases, and so can't grow in equilibrium. The conditions that those would set stand in for its growth, with a chemical potential, counted from the element at 0 K, of −0.03 eV for Ir. The heat would be 0.34 eV on Ir and 0.84 eV on Fe. At saturation the heat on Ir is 1.58 eV, with chemical potentials, counted from the elements at 0 K, of −1.37 eV for P and −0.03 eV for Ir, in equilibrium with solid FeIr₇ from Alexandria, solid FeIr (structure by analogy) and solid Ir₂P from the Materials Project. That heat depends on how stable solid FeIr₇ and solid FeIr really are, for which only a predicted structure was used. The higher the heat at saturation, the less dissolves. The host lies 31 meV per atom above its competing phases of other formulas, and is taken as level with them for the chemical potentials, which is a convention: setting them by the host and some of those phases could move a heat by many times that much.", "With the P on Ir, relaxing moves the nearest atoms: 8 Ir by 0.02 Å inwards; 4 Fe by 0.06 Å outwards. The P stays on the site, and as nearest neighbours has 8 Ir at 2.67 Å and 4 Fe at 2.76 Å. By the cell's stress and the host's bulk modulus, each atom of P would shrink the crystal by 0.8 Å³, or 6% of a mean atom's volume. The P itself has next to no moment. The cell has a net moment of 0.53 μB.", "On Ir the P would change the volume by −1.2 Å³, and has 8 Ir at 2.66 Å and 4 Fe at 2.76 Å. On Fe it would change the volume by +2.3 Å³, ends 0.50 Å off the site, and has 8 Ir at 2.40 to 2.65 Å.", "No site between the atoms was calculated. Each cell was relaxed again after the P had been pushed 0.3 Å off its place, so that no symmetry could hold it. That lowered the cell's energy by 0.19 eV for the lone P on Fe, and the results above are for that form. A lower form may still have been missed. Zero-point motion and the entropy of vibrations are left out.", "The remaining notes are on the crystal's structure and ground state.", "Another structure of this formula, one from the Materials Project in space group I4/mmm, lies 16 meV per atom below the crystal.", "In its magnetic order, a distortion strains the crystal by up to 0.6%, which is averaged out in the structure that is given."]}, "run_times": {"this_property": ["Choice of a supercell: 3 s on 16 vCPUs (AMD EPYC).", "r²SCAN single point (8 atoms, 1,536 k-points, spin-polarised): 13 s on 16 vCPUs (Intel Xeon).", "r²SCAN single point, 5 runs (spin-polarised): from 13 s (8 atoms, 1,536 k-points) to 5.5 min (64 atoms, 192 k-points) on 16 vCPUs (AMD EPYC), summing to 10 min.", "r²SCAN single point (64 atoms, 192 k-points, spin-polarised): 5.8 min on 32 vCPUs (Intel Xeon).", "r²SCAN relaxation in a fixed cell, 10 runs (64 atoms, 16 k-points, spin-polarised): from 36 s (4 steps) to 4.0 min (7 steps) on 16 vCPUs (AMD EPYC), summing to 17 min.", "Together these used 10 vCPU-hours.", "Its runs, timed or not, include those on the perfect crystal, but not any shared ones behind its elements' energies and its competing phases."]}}